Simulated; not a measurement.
{"formula": "Li2Ca3N6", "space_group": "Pmma", "property": "magnetic moments under pressure", "method": {"name": "r²SCAN, from cells of slightly less and more volume with the shape and atoms relaxed, at 0 K", "program": "dft", "known_error": "In our tests of r²SCAN on three strongly magnetic metals, the net moment's fall with pressure was within 12% of the measured one in two of them, but three times too small in YFe₂, and in 29 crystals whose d ln m/d ln V was 1 or more, another meta-GGA found no magnetic order in half, and typically differed by a factor of two in the rest."}, "caution": "The crystal's structure or ground state is in some doubt; see the notes after the results.", "structure": {"cell": {"a": 4.778, "b": 14.042, "c": 8.1}, "sites": [["Li", "4g", 0, 0.167, 0], ["Li", "4h", 0, 0.3326, 0.5], ["Ca", "2e", 0.25, 0, 0.1801], ["Ca", "2f", 0.25, 0.5, 0.6811], ["Ca", "4k", 0.25, 0.1615, 0.6615], ["Ca", "4k", 0.25, 0.3407, 0.1583], ["N", "4k", 0.25, 0.0463, 0.8928], ["N", "4k", 0.25, 0.1738, 0.2328], ["N", "4k", 0.25, 0.2188, 0.3726], ["N", "4k", 0.25, 0.2805, 0.8738], ["N", "4k", 0.25, 0.3276, 0.7339], ["N", "4k", 0.25, 0.4539, 0.3926]], "relaxed_in": "r²SCAN", "starting_structure": "a measured one from the Crystallography Open Database"}, "values": {"log_moment_slope_with_log_volume": 4.69, "hydrostatic_bulk_modulus_GPa": 72.8}, "ground_state": {"method": "r²SCAN", "program": "dft", "energy_above_hull_meV_per_atom": 74, "magnetic_order": "ferrimagnetic", "kind_of_order_is_decided_in_this_method": false}, "notes_on_the_results": {"notes": ["With 2% less and more volume (steps of 0.02 in ln V), and the shape and atoms relaxed, in the same magnetic order, the pressure changes by +1.52 and −1.39 GPa, which is a bulk modulus of 72.8 GPa. Each 1% of volume changes a by 0.42%, b by 0.29% and c by 0.29%.", "The integral of the spin density's size, which is 0.15 μB per atom, changes by −9.45% when squeezed and by +9.30% when stretched, so d ln m/d ln V is 4.69. The net moment changes by −0.006 and +0.011 μB per formula unit.", "The remaining notes are on the crystal's structure and ground state.", "The crystal's structure is within 0.1 Å of space group P6_3/mcm.", "The magnetic order is undecided, since the lowest states are too close to rank with confidence. DFT often gives a metal weak moments that the real one lacks, so this one's may not be real.", "In its magnetic order, a distortion shifts atoms by up to 0.02 Å, which is averaged out in the structure that is given."]}, "run_times": {"this_property": ["r²SCAN relaxation in a fixed cell, 6 runs (44 atoms, 162 k-points, spin-polarised): from 5.4 min (5 steps) to 13 min (9 steps) on 16 vCPUs (AMD EPYC), summing to 55 min."]}}